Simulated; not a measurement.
{"defect": "Sb in place of Si", "place": "1.7 Å into the amorphous SiO₂ from interface 1, strained Si₀.₇₅Ge₀.₂₅(001) under SiO₂", "stack": "SiO₂ on strained Si₀.₇₅Ge₀.₂₅(001)", "series": ["an impurity on one Si site of amorphous SiO₂ (at atom Si131) in a stack of SiO₂ on strained Si₀.₇₅Ge₀.₂₅(001), by its element"], "model": "The clean cell has 208 atoms and is 10.9 × 10.9 Å in the plane. It repeats 18 Å of Si₀.₇₅Ge₀.₂₅ and 12 Å of amorphous SiO₂, with no vacuum. In the plane the Si₀.₇₅Ge₀.₂₅ has r²SCAN's lattice constant of Si (a = 5.444 Å). The alloy is ordered, but its atoms that bond to the film's anions are all Si, and so are those that bear H. Its band edges are those of a 16-atom cell of another order, which in r²SCAN lay within 0.06 eV (about 10% of the gap) of the mean of six random 64-atom ones. The film is one small, fully bonded network of about 2.2 g/cm³, which stands in for the glass. The channel's atoms with one, two and three bonds to O number 2, 5 and 2 at interface 1, and 2, 5 and 0 at interface 2. The cell has the bonds of a model of SiO₂ on Si(001). That is one of 48 networks that were annealed by switching bonds under a model of springs, with six H atoms on chosen sorts of site. The learned potential PET-MAD relaxed the lowest, and r²SCAN chose among eight for a low energy, a clean gap, a small field in the channel and a usual density. The cell was aged until 47 anneals and pushes with PET-MAD proposed nothing that r²SCAN put 0.01 eV lower. r²SCAN then relaxed its atoms and its period. A real interface has many local structures, and this is only one. The disorder of so small a cell leaves a built-in field of about 0.5 V/nm in the film, in HSE06, which shifts its levels with depth. The alloy's order has two planes of pure Si and two of half Ge in turn, which a trend with depth will follow. The three planes beside interface 2 have no Ge.", "method": "Plane-wave PAW DFT in our DFT code, with waves that fade out about a cutoff of 510 eV and end at 561, the one k-point (¼, ¼, ¼) and 0.01 eV of Gaussian smearing. The meta-GGA r²SCAN and the screened hybrid HSE06 each relaxed all the atoms, at a fixed lattice. The learned potential PET-MAD, which knows no charge, relaxed 94 starts near this site and proposed 33 forms. Rough neutral single points, and then the relaxed states' orbitals, suggested which charges could be stable with the Fermi level between about -1.6 and 2.5 eV on HSE06's scale below. No charge past ±4 was tried, nor past ±2 in a cell that differs from the clean one only by an O atom or an added H. r²SCAN relaxed the likeliest forms, and some that were built by rule, with the charge +1, 0 or −1. In each charge that it held, it also relaxed any new form among the lowest two that another learned potential found from those forms and 32 or more distortions. That search had two rounds, whose starts and forms are counted together, repeats included. The second had more and other distortions, and handed up to twice as many forms to r²SCAN. HSE06 relaxed the lowest of them and further starts, with the charge +1, 0 or −1. Each charge's lowest state was then solved again, in every functional, with a free spin and a search for lower electronic states. A charge counts only if it stays at the defect. Its periodic images are removed by this study's own solution of Komsa and Pasquarello's model, with a Gaussian charge and a fitted dipole between layers of calculated permittivity, lined up at the far atoms. As a check, HSE06 relaxed each state again in a cell of twice the area, without that search. A layer's band edges are calculated apart, in the same functional on a k-mesh, and lined up by the potential at its inner atoms. They are the bulk material's, and lack a thin layer's confinement, though a monolayer's are those of the lone sheet. A crystal's have r²SCAN's shift from spin–orbit coupling, which nothing else has, and a glass's lie in the tails of its bands. No energy has vibrations or temperature.", "known_errors": "Against 10 measured levels of dangling bonds at Si and SiC under SiO₂, HSE06 was 0.58 eV off on average (28% of the gap). That failed our check, as it did no better between like cases than predicting no change. On Si its +1/0 levels were on average 0.31 eV too low (28%), and its 0/−1 levels 0.13 eV too high (12%). On SiC those of a C adatom over a second-layer C, which may not be the measured centre, were 2.01 eV too high (62%). Against 46 measured levels of main-group defects in bulk crystals, placed in the middle of such stacks' channels, HSE06 gave a value for 43, and was 0.13 eV off on average (7% of the gap). That missed our marks, but beat predicting no change between like cases. Against 24 measured levels of transition metals placed likewise, HSE06 was 0.18 eV off on average (13% of the gap). That passed our check. Against 9 measured levels in insulators, which are less surely assigned, HSE06 gave a value for 7, and was 0.54 eV off on average (8% of the insulator's calculated gap), mostly too low. That missed our marks, but beat predicting no change between like cases. Against 36 measured valence offsets at insulators, HSE06 was 0.73 eV off on average (36% of their size), mostly too low. That missed our marks, but beat predicting no change between like cases. HSE06's isotropic hyperfine couplings were a median of 22% from 9 measured ones. That missed our marks, but beat predicting no change between like cases. A 4×4 k-mesh moved r²SCAN's formation energies of seven defects by up to 0.03 eV (about 1%) in a stack on Si that is 12 Å wide, and a Si vacancy's by 0.18 eV (about 5%) in one of 11 Å. The search for forms had one round unless the method says two, and it can miss a lower one, above all in a glass. After one round, a harder search put some charge over 0.1 eV lower in r²SCAN in 18 of 70 random defects, by 0.55 eV on average (19% of those formation energies) and up to 1.3. After two, a third round did so in 8 of 50 others, by 0.47 eV on average (23% of those formation energies) and up to 1.0. A state with fewer than two unpaired electrons had our DFT code's light search for lower electronic states, and its standard one lowered none of 180 such states. In 139 defects, VASP's r²SCAN levels on the same structures differed by 0.02 eV on average (0.8% of the first layer's HSE06 gap).", "notes": ["In HSE06 these atoms have left their sites in the clean stack, by up to 2.4 Å: in charge +1 and 0, O191. The energies and levels of such a charge include that rearrangement.", "The defect may have further levels in its own layer's wider gap, since a charge whose orbital lies in the bands of Si₀.₇₅Ge₀.₂₅ can't be kept on it here."], "conventions": "Edges, levels and orbitals count from each functional's own valence edge of Si₀.₇₅Ge₀.₂₅, where that layer comes nearest to the defect. A formation energy has the Fermi level there, and exchanges atoms with rhombohedral Sb and Si. A solid element has its r²SCAN structure, a dense k-mesh, and no spin unless it's Cr, Mn, Fe, Co or Ni. Atoms keep their numbers in the clean stack. The near atoms' places count from the defect's centre, with z across the layers. Each is at its periodic image nearest that, so a bond may cross the cell's edge. An IAO charge is an atom's charge in our DFT code's intrinsic atomic orbitals. A distortion includes any shift of whole layers against each other, which so small a cell can exaggerate.", "the_site_in_the_clean_stack_in_HSE06": {"atoms": [{"atom": "Si131", "bonds_angstrom": ["O 1.610", "O 1.615", "O 1.623", "O 1.629"], "bond_angles_degrees": [106.8, 107.3, 109.0, 110.2, 111.5, 112.0], "iao_charge": 1.83}]}, "band_edges_eV": {"HSE06": {"Si₀.₇₅Ge₀.₂₅": {"valence": 0.0, "conduction": 0.91}, "amorphous SiO₂": {"valence": -3.85, "conduction": 3.63}}, "HISS": {"Si₀.₇₅Ge₀.₂₅": {"valence": 0.0, "conduction": 1.17}, "amorphous SiO₂": {"valence": -4.37, "conduction": 4.18}}, "TASK": {"Si₀.₇₅Ge₀.₂₅": {"valence": 0.0, "conduction": 0.84}, "amorphous SiO₂": {"valence": -3.66, "conduction": 4.83}}, "r²SCAN": {"Si₀.₇₅Ge₀.₂₅": {"valence": 0.0, "conduction": 0.57}, "amorphous SiO₂": {"valence": -3.24, "conduction": 3.12}}, "G₀W₀ from HSE06, in the bulk crystal, on HSE06's scale, with no like correction to the defect's levels": {"known_error": "G₀W₀'s edges aren't shown to be better than the hybrids'. It has no vertex terms or vibrations, its gap of Si is 1.41 eV, or 26% over the 1.12 measured at room temperature, and a start from r²SCAN made seven crystals' gaps 6 to 15% narrower.", "Si₀.₇₅Ge₀.₂₅": {"valence": -0.55, "conduction": 0.63}}}, "lowest held charges as the Fermi level rises through the gap of Si₀.₇₅Ge₀.₂₅": {"HSE06": ["+1", "0", "−1"], "HISS": ["+1", "0", "−1"], "TASK": ["0", "−1"], "r²SCAN": ["0", "−1"]}, "charge_transition_levels": [{"charges": "+1/0", "eV": {"HSE06": 0.06, "HISS": 0.23, "TASK": -0.33, "r²SCAN": -0.22}, "against Si₀.₇₅Ge₀.₂₅": {"in the gap": ["HSE06", "HISS"], "under the valence edge": ["TASK", "r²SCAN"]}, "in_HSE06": {"both_charges_can_be_the_lowest": true, "from the edges of Si₀.₇₅Ge₀.₂₅, eV": {"over_valence": 0.06, "under_conduction": 0.86}, "from the edges of amorphous SiO₂, eV": {"over_valence": 3.9, "under_conduction": 3.57}, "at the fixed atoms of charge +1": {"vertical_level_eV": 0.69, "relaxation_energy_eV": 0.63}, "eV in a cell of twice the area": 0.04}}, {"charges": "0/−1", "eV": {"HSE06": 0.67, "HISS": 0.97, "TASK": 0.33, "r²SCAN": 0.41}, "against Si₀.₇₅Ge₀.₂₅": {"in the gap": ["HSE06", "HISS", "TASK", "r²SCAN"]}, "in_HSE06": {"both_charges_can_be_the_lowest": true, "mass_weighted_distortion_angstrom_root_u": 15.5, "note": "The two charges differ in their bonds, so the distortion and any relaxation energy include that rebonding, which may have a barrier.", "from the edges of Si₀.₇₅Ge₀.₂₅, eV": {"over_valence": 0.67, "under_conduction": 0.24}, "from the edges of amorphous SiO₂, eV": {"over_valence": 4.52, "under_conduction": 2.95}, "eV in a cell of twice the area": 0.62}}], "U = E(q+1) + E(q−1) − 2E(q), in eV, by q": {"0": {"HSE06": 0.62, "HISS": 0.74, "TASK": 0.66, "r²SCAN": 0.63}}, "charge_states": [{"charge": "+1", "formation_energy_eV": {"HSE06": 5.08, "HISS": 5.21, "r²SCAN": 5.2}, "in_HSE06": {"net_spin_moment_mu_B": 0, "atoms": [{"atom": "Sb209", "bonds_angstrom": {"O204": 1.915, "O190": 1.927, "O191": 1.953}, "bond_angles_degrees": [92.4, 95.2, 99.4], "iao_charge": 1.57}, {"atom": "Si89", "bonds_angstrom": {"O107": 1.627, "O196": 1.629, "Si83": 2.295, "Si86": 2.33}, "bond_angles_degrees": [98.2, 100.6, 107.6, 112.2, 115.0, 121.6], "iao_charge": 1.03, "iao_charge_in_the_clean_stack": 0.47}, {"atom": "Si104", "bonds_angstrom": {"O196": 1.608, "O191": 1.622, "O144": 1.63, "Si96": 2.307}, "bond_angles_degrees": [105.2, 107.7, 108.5, 111.6, 111.7, 112.0], "iao_charge": 1.45, "iao_charge_in_the_clean_stack": 1.03}, {"atom": "Si125", "bonds_angstrom": {"O152": 1.583, "O201": 1.612, "Ge103": 2.514}, "bond_angles_degrees": [107.5, 110.5, 137.3], "iao_charge": 1.25, "iao_charge_in_the_clean_stack": 1.51}, {"atom": "O191", "bonds_angstrom": {"Si104": 1.622, "Sb209": 1.953}, "bond_angles_degrees": [139.4], "iao_charge": -0.93, "iao_charge_in_the_clean_stack": -0.91}], "new_bonds_angstrom": {"Si89–O196": 1.63, "Si104–O191": 1.62, "O190–Sb209": 1.93, "O191–Sb209": 1.95, "O204–Sb209": 1.91}, "broken_bonds_angstrom": {"Si89–Si104": 2.97, "Si125–O191": 3.55}, "largest_move_of_a_host_atom_angstrom": {"within 5 Å": 2.43, "beyond": 0.46}, "included_correction_for_periodic_images_eV": 0.07, "near_atoms_angstrom": {"Sb209": [-0.1, -0.07, -0.18], "O204": [0.76, 0.95, 1.19], "O190": [1.43, 0.06, -1.35], "O191": [-1.17, 1.41, -0.87], "Si134": [0.44, 2.25, 2.1], "O201": [-2.83, -1.25, 1.3], "Si99": [2.07, -0.73, -2.61], "Si125": [-3.05, -1.53, -0.27], "Si104": [-1.42, 2.21, -2.26], "O179": [-1.17, 2.41, 2.24], "H109": [-1.11, -3.13, -1.33], "O166": [1.9, -2.33, 1.94], "O196": [0.02, 2.64, -2.84], "O183": [3.43, -0.13, 2.06], "Si126": [2.64, -1.25, 2.9], "O208": [3.26, -1.72, -2.07], "O147": [1.64, -0.55, 3.94], "Ge103": [-3.76, -0.22, -2.3], "Si96": [-2.34, 0.84, -3.88], "O152": [-3.45, -3.04, -0.51], "O144": [-2.36, 3.5, -1.95], "Si89": [0.47, 3.48, -4.16], "O107": [1.32, 4.69, -3.47], "Si83": [1.8, 2.11, -5.43], "Si86": [-1.04, 4.78, -5.37]}}, "change of HSE06's formation energy in a cell of twice the area, eV": 0.06, "higher_forms_without_the_electronic_search": {"r²SCAN": [{"eV_higher": 0.37, "net_spin_moment_mu_B": 0, "new_bonds_angstrom": {"Si89–O196": 1.63, "Si92–O190": 1.68, "Si99–Sb209": 2.82, "Si104–O191": 1.63, "Si125–Sb209": 2.8, "O191–Sb209": 1.97, "O204–Sb209": 1.94}, "broken_bonds_angstrom": {"Si89–Si104": 3.0, "Si92–Si99": 2.99, "Si125–O191": 3.33}}, {"eV_higher": 0.42, "net_spin_moment_mu_B": 0, "new_bonds_angstrom": {"Si89–O196": 1.67, "O190–Sb209": 1.91, "O191–Sb209": 1.94, "O204–Sb209": 1.92}, "broken_bonds_angstrom": {"Si89–Si104": 2.87}}]}}, {"charge": "0", "formation_energy_eV": {"HSE06": 5.14, "HISS": 5.44, "r²SCAN": 4.98}, "in_HSE06": {"net_spin_moment_mu_B": 1, "atoms": [{"atom": "Sb209", "bonds_angstrom": {"O190": 1.936, "O204": 1.948, "O191": 1.97}, "bond_angles_degrees": [90.9, 94.4, 97.0], "iao_charge": 1.54}, {"atom": "Si125", "bonds_angstrom": {"O152": 1.619, "O201": 1.658, "Ge103": 2.529}, "bond_angles_degrees": [101.5, 107.3, 125.3], "iao_charge": 0.98, "iao_charge_in_the_clean_stack": 1.51}, {"atom": "Si89", "bonds_angstrom": {"O107": 1.625, "O196": 1.625, "Si83": 2.298, "Si86": 2.338}, "bond_angles_degrees": [98.8, 100.8, 108.3, 110.9, 114.6, 121.8], "iao_charge": 1.03, "iao_charge_in_the_clean_stack": 0.47}, {"atom": "Si104", "bonds_angstrom": {"O196": 1.613, "O191": 1.618, "O144": 1.638, "Si96": 2.307}, "bond_angles_degrees": [106.3, 108.3, 109.7, 110.0, 111.0, 111.5], "iao_charge": 1.45, "iao_charge_in_the_clean_stack": 1.03}, {"atom": "O191", "bonds_angstrom": {"Si104": 1.618, "Sb209": 1.97}, "bond_angles_degrees": [142.8], "iao_charge": -0.93, "iao_charge_in_the_clean_stack": -0.91}], "new_bonds_angstrom": {"Si89–O196": 1.63, "Si104–O191": 1.62, "O190–Sb209": 1.94, "O191–Sb209": 1.97, "O204–Sb209": 1.95}, "broken_bonds_angstrom": {"Si89–Si104": 2.98, "Si125–O191": 3.4}, "largest_move_of_a_host_atom_angstrom": {"within 5 Å": 2.37, "beyond": 0.53}, "hirshfeld_spins": {"Si125": 0.39, "Ge103": 0.14, "Sb209": 0.12}, "hyperfine_couplings_MHz": [{"atom": "Sb209", "isotope": "Sb-121", "isotropic": 1498.7, "principal_values": [1434.0, 1480.1, 1582.1]}, {"atom": "Si125", "isotope": "Si-29", "isotropic": -636.8, "principal_values": [-731.0, -593.7, -585.5]}, {"atom": "Ge103", "isotope": "Ge-73", "isotropic": -78.1, "principal_values": [-94.1, -70.7, -69.5]}, {"atom": "O201", "isotope": "O-17", "isotropic": -43.8, "principal_values": [-54.9, -39.0, -37.7]}], "included_correction_for_periodic_images_eV": 0.0, "near_atoms_angstrom": {"Sb209": [0.0, 0.0, 0.0], "O190": [1.38, 0.01, -1.36], "O204": [0.99, 1.3, 1.06], "O191": [-1.17, 1.34, -0.84], "Si125": [-2.68, -1.66, -0.33], "Si134": [0.56, 2.42, 2.11], "O201": [-2.78, -1.31, 1.28], "Si104": [-1.43, 2.15, -2.22], "Si99": [2.05, -0.77, -2.61], "O179": [-1.07, 2.5, 2.19], "O166": [2.0, -2.23, 1.89], "H109": [-1.04, -3.16, -1.32], "O196": [0.0, 2.6, -2.81], "O183": [3.46, 0.01, 2.18], "Si126": [2.67, -1.17, 2.92], "O208": [3.24, -1.76, -2.07], "O147": [1.59, -0.52, 3.92], "Ge103": [-3.74, -0.31, -2.19], "Si96": [-2.39, 0.79, -3.82], "O152": [-3.35, -3.11, -0.56], "O144": [-2.36, 3.46, -1.93], "Si89": [0.46, 3.44, -4.13], "O107": [1.33, 4.62, -3.45], "Si83": [1.78, 2.07, -5.42], "Si86": [-1.05, 4.75, -5.34]}}, "change of HSE06's formation energy in a cell of twice the area, eV": 0.04, "higher_forms_without_the_electronic_search": {"r²SCAN": [{"eV_higher": 0.5, "net_spin_moment_mu_B": 1, "new_bonds_angstrom": {"Si89–O196": 1.63, "Si104–O191": 1.62, "O190–Sb209": 1.95, "O191–Sb209": 1.97, "O204–Sb209": 1.94}, "broken_bonds_angstrom": {"Si89–Si104": 2.97, "Si125–O191": 3.94}}, {"eV_higher": 0.6, "net_spin_moment_mu_B": 1, "new_bonds_angstrom": {"Si102–O191": 1.7, "O190–Sb209": 1.93, "O196–Sb209": 1.96, "O204–Sb209": 1.94}, "broken_bonds_angstrom": {"Ge91–Si102": 2.98}}, {"eV_higher": 0.82, "net_spin_moment_mu_B": 1, "new_bonds_angstrom": {"Si89–O196": 1.65, "O190–Sb209": 1.93, "O191–Sb209": 1.97, "O204–Sb209": 1.98}, "broken_bonds_angstrom": {"Si89–Si104": 2.95}}, {"eV_higher": 0.97, "net_spin_moment_mu_B": 1, "new_bonds_angstrom": {"Si89–O196": 1.67, "O190–Sb209": 1.93, "O191–Sb209": 1.98, "O204–Sb209": 1.96}}]}}, {"charge": "−1", "formation_energy_eV": {"HSE06": 5.81, "HISS": 6.4, "r²SCAN": 5.39}, "in_HSE06": {"net_spin_moment_mu_B": 0, "atoms": [{"atom": "Sb209", "bonds_angstrom": {"O190": 1.95, "O196": 1.989, "O204": 2.092, "O191": 2.182}, "bond_angles_degrees": [86.9, 89.0, 89.2, 90.0, 91.3, 175.8], "iao_charge": 1.55}], "new_bonds_angstrom": {"O190–Sb209": 1.95, "O191–Sb209": 2.18, "O196–Sb209": 1.99, "O204–Sb209": 2.09}, "largest_move_of_a_host_atom_angstrom": {"within 5 Å": 1.3, "beyond": 0.59}, "included_correction_for_periodic_images_eV": 0.1, "near_atoms_angstrom": {"Sb209": [0.06, 0.22, 0.09], "O190": [1.51, -0.16, -1.15], "O191": [-1.14, -1.31, -0.89], "O196": [-0.69, 1.59, -1.14], "O204": [1.3, 1.69, 0.92], "Si125": [-2.63, -1.56, -0.44], "O201": [-2.79, -1.25, 1.2], "Si99": [2.05, -0.86, -2.48], "Si134": [0.73, 2.61, 2.06], "O179": [-0.93, 2.61, 2.07], "O166": [2.14, -2.08, 1.83], "Si104": [-1.26, 2.27, -2.48], "H109": [-1.04, -3.64, -1.28], "Si126": [2.73, -1.05, 2.93], "O183": [3.55, 0.17, 2.3], "O147": [1.61, -0.45, 3.9], "O208": [3.27, -1.88, -2.06]}}, "change of HSE06's formation energy in a cell of twice the area, eV": -0.01, "higher_forms_without_the_electronic_search": {"r²SCAN": [{"eV_higher": 0.05, "net_spin_moment_mu_B": 0, "new_bonds_angstrom": {"Si102–O191": 1.75, "O190–Sb209": 1.92, "O196–Sb209": 1.96, "O204–Sb209": 1.96}}, {"eV_higher": 0.2, "net_spin_moment_mu_B": 0, "new_bonds_angstrom": {"Si89–O196": 1.63, "Si104–O191": 1.61, "O190–Sb209": 1.96, "O191–Sb209": 2.0, "O204–Sb209": 2.04}, "broken_bonds_angstrom": {"Si89–Si104": 2.98, "Si125–O191": 3.27}}, {"eV_higher": 0.49, "net_spin_moment_mu_B": 0, "new_bonds_angstrom": {"Si89–O196": 1.63, "Si104–Sb209": 2.86, "O190–Sb209": 1.98, "O191–Sb209": 2.18, "O204–Sb209": 2.12}, "broken_bonds_angstrom": {"Si89–Si104": 3.04}}, {"eV_higher": 1.0, "net_spin_moment_mu_B": 0, "new_bonds_angstrom": {"O190–Sb209": 1.95, "O191–Sb209": 1.96, "O204–Sb209": 1.93}}, {"eV_higher": 1.14, "net_spin_moment_mu_B": 0, "new_bonds_angstrom": {"Si89–O196": 1.63, "Si104–Sb209": 2.9, "O190–Sb209": 1.97, "O191–Sb209": 2.0, "O204–Sb209": 2.02}, "broken_bonds_angstrom": {"Si89–Si104": 3.01}}]}}], "to_add_to_HSE06's_formation_energies_eV": {"with Si from amorphous SiO₂ that is in equilibrium with the element O": -8.58}, "agreement_of_the_functionals": {"formation_energies_of_one_sign": "3 of 3"}, "run_times": ["r²SCAN relaxation in our DFT code (208 atoms): 37 s on 16 vCPUs (AMD EPYC).", "search of the defect's forms with the learned potential PET-MAD, 2 runs (208 atoms): 486 to 560 s each on 16 vCPUs (AMD EPYC, Intel Xeon).", "r²SCAN single point with a search for lower states in our DFT code (208 atoms): 97 s on 16 vCPUs (AMD EPYC).", "r²SCAN rough single points on the proposed forms in our DFT code, 9 runs (208 atoms): 27 to 101 s each on 16 vCPUs (AMD EPYC, AMD EPYC 9755, Intel Xeon 6975P-C).", "r²SCAN relaxation in our DFT code, 27 runs (208 atoms): 11 to 33 s each on one H100.", "relaxations with a learned potential, and not DFT, 6 runs (208 atoms): 6 to 14 s each on one shared H100.", "r²SCAN single point with a search for lower states in our DFT code, 3 runs (208 atoms): 11 to 13 s each on one H100.", "HSE06 relaxation in our DFT code (208 atoms): 221 s on 16 vCPUs (AMD EPYC).", "HSE06 single point with a search for lower states in our DFT code, 6 runs (208 atoms): 30 to 51 s each on one H100.", "HSE06 relaxation in our DFT code, 7 runs (208 to 416 atoms): 15 to 67 s each on one H100.", "HISS single point with a search for lower states in our DFT code, 3 runs (208 atoms): 44 to 46 s each on one H100.", "HISS single point with a search for lower states in our DFT code (208 atoms): 58 s on one H200.", "TASK single point with a search for lower states in our DFT code, 3 runs (208 atoms): 11 to 13 s each on one H100.", "TASK single point with a search for lower states in our DFT code (208 atoms): 91 s on 16 vCPUs (AMD EPYC).", "HSE06 relaxation in our DFT code (416 atoms): 40 s on one H200."]}